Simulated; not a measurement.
{"formula": "SrCu2GeS4", "space_group": "P3_221", "property": "lattice thermal conductivity", "of": {"temperature_K": 600}, "method": {"name": "the phonons' Boltzmann equation with three-phonon, four-phonon and isotope scattering, and wave-like tunnelling between branches, on forces from r²SCAN", "program": "Our DFT code, phono3py 4.13 and FourPhonon 1.3, with our own scripts for the force constants", "known_error": "In our tests near 300 K, some in PBEsol, crystals that were too anharmonic for this method or had imaginary modes came out at 0.3 to 4 times the measured value."}, "notes": ["An element's sites are numbered in the order in which the structure lists them.", "Wavevectors q are in the reciprocal axes of the conventional cell.", "The remaining notes are on the crystal's structure and ground state.", "r²SCAN puts Cu's and Ag's filled d levels too high, so such a compound's gap is typically 0.6 to 1.1 eV too narrow, and can close."], "caution": "Some of these results are doubtful; see the notes after them.", "values": {"conductivity_W_per_m_K": null}, "structure": {"cell": {"a": 6.138, "c": 15.208}, "sites": [["Sr", "3a", 0.4454, 0, "2/3"], ["Cu", "6c", 0.0752, 0.4237, 0.5782], ["Ge", "3b", 0.2854, 0, "1/6"], ["S", "6c", 0.0371, 0.5277, 0.948], ["S", "6c", 0.1022, 0.7674, 0.5022]], "relaxed_in": "r²SCAN", "starting_structure": "a measured one from the Crystallography Open Database"}, "ground_state": {"method": "r²SCAN", "program": "our DFT code", "energy_above_hull_meV_per_atom": 0, "magnetic_order": "none"}, "notes_on_the_results": {"notes": ["The conductivity isn't settled, since at 600 K the calculated widths of its phonons are on average 9.6% of their frequencies, and we trust this perturbation theory only up to 8%. The fitted force constants give no imaginary phonon.", "The solution itself came to 0.94 W/(m K), as a mean over directions. That and the figures below may be far off, and count as no values. In our tests, crystals that were too anharmonic mostly came out at 0.4 to 0.9 times their measured conductivities, but CuI at 4 times. The force constants were fitted to the forces in 58 randomly displaced supercells, with Born charges found by perturbation theory in our DFT code with r²SCAN.", "By direction, the solution came to 0.95 W/(m K) in the plane of a and b, and 0.91 along c.", "The heat capacity is 1.96 MJ/(m³ K). In displacements as large as classical thermal motion's, the cubic forces are 29% of the harmonic ones. The strongest bonds set that figure, which says little of a loosely held atom. Over all the modes, most of which carry little heat, the phonons' widths are on average 9.6% of their frequencies. Four-phonon collisions make 14% of the scattering of those that carry the heat.", "Half of the heat is carried by phonons below 37 cm⁻¹, and nine tenths below 61, in a spectrum that reaches 411 and whose widest gap runs from 222 to 263. Half is carried by free paths of over 23 nm, in modes that hold 0.32% of the heat capacity. Half is carried by phonons that are faster than 2.5 km/s, and half by those that live longer than 6.2 ps. These medians follow whichever modes still carry the heat, so more scattering can raise them.", "By frequency, 16% of the heat is carried below 20 cm⁻¹, and from there, in steps of 10 cm⁻¹, the shares are 15, 24, 18, 16, 5 and 1%, with 4% above 80. By branch, counted from the lowest at each wavevector, the first 6 carry 26, 30, 18, 6, 13 and 2%, and the other 66 together 5%.", "These are the 8 modes with the largest shares of the heat on this mesh of 243 wavevectors, each with its number of equivalent wavevectors, its frequency, speed and lifetime, and their joint share: branch 3 at q = (1/9, 0, 0), ×6, 35 cm⁻¹, 4.8 km/s, 10 ps, 11.6%; branch 1 at q = (1/9, 0, 0), ×6, 19 cm⁻¹, 2.7 km/s, 19 ps, 7.0%; branch 2 at q = (1/9, 0, 0), ×6, 20 cm⁻¹, 2.7 km/s, 17 ps, 6.6%; branch 5 at q = (0, 1/9, 1/3), ×6, 50 cm⁻¹, 4.5 km/s, 5.9 ps, 5.8%; branch 5 at q = (1/9, 0, 1/3), ×6, 50 cm⁻¹, 4.5 km/s, 5.1 ps, 4.9%; branch 2 at q = (1/9, 0, 1/3), ×6, 28 cm⁻¹, 2.5 km/s, 13 ps, 4.1%; branch 2 at q = (0, 1/9, 1/3), ×6, 27 cm⁻¹, 2.5 km/s, 11 ps, 3.3%; branch 2 at q = (0, 0, 1/3), ×2, 20 cm⁻¹, 2.7 km/s, 18 ps, 2.9%. The modes nearest Γ also stand for the longer waves that the mesh misses, so their shares, and those of the lowest frequencies, depend on the mesh.", "It would be 13% higher without four-phonon scattering, the same with one isotope of each element, and the same by relaxation times. Tunnelling between modes gives 27% of it, or 0.25 W/(m K), which is left out of the shares of the heat above. Our own correction for the longest sound waves, which phono3py's mesh samples poorly, gives 16% of the conductivity. In grains of 100 nm, whose walls scatter every phonon, it is 0.79 W/(m K), or 84% as much. Of the heat in those grains, tunnelling aside, half is carried below 40 cm⁻¹ and nine tenths below 65, and the lowest three branches carry 71%. Tunnelling isn't calculated again for the mean values without four-phonon scattering, with one isotope of each element and in grains, but is held at 0.25 W/(m K).", "By the fitted force constants, the lowest optical mode at Γ is 48 cm⁻¹, moving the atoms mostly perpendicular to c, with 39% of its kinetic energy on Cu, 24% on S (12% on S1 and 12% on S2), 22% on Sr and 14% on Ge; and the lowest mode of the waves that double the cell, at A, is 29 cm⁻¹, moving the atoms mostly perpendicular to c, with 32% of its kinetic energy on Cu, 29% on S (15% on S1 and 14% on S2), 23% on Sr and 17% on Ge. Under 40 cm⁻¹ the fit can be off by tens of cm⁻¹, and can hide a weak instability.", "At 600 K its phonons are strongly damped. Heat then also shifts their frequencies, which is left out, and can change the value by a third or more.", "A separate calculation of its harmonic spectrum, by frozen waves, found no imaginary mode at its own wavevectors.", "The remaining notes are on the crystal's structure and ground state.", "The crystal's relaxation began in space group P3_2 with 24 atoms in the primitive cell, and ended within 0.03 Å of the higher symmetry of space group P3_221.", "An estimate puts this formula's other structure higher. It rests on a stored DFT result in ABINIT's r²SCAN, shifted by a fit to the scale of our DFT code's r²SCAN. Only the shift depends on a structure that a learned potential relaxed."]}, "run_times": {"this_property": ["Drawing of randomly displaced supercells: 3 s on 4 vCPUs (AMD EPYC).", "Our DFT code, r²SCAN single point, 46 runs: from 11 s (72 atoms, 4 k-points) to 2.0 min (72 atoms, 2×2×2 k-mesh) on 16 vCPUs, summing to 20 min.", "Our DFT code, r²SCAN single point, 9 runs: from 3 s (120 atoms, 3 k-points) to 4 s (120 atoms, 6 k-points) on one H100 GPU, summing to 31 s.", "Our DFT code, r²SCAN single point, 7 runs: from 54 s (72 atoms, 3 k-points) to 96 s (72 atoms, 2×2×2 k-mesh) on 4 vCPUs, summing to 8.4 min.", "Our DFT code, r²SCAN DFPT permittivity and Born charges with their ground state (24 atoms, 36 k-points, further k-points of its own for the field's response): 90 s on 16 vCPUs (AMD EPYC).", "phono3py and FourPhonon, phonon Boltzmann transport with three-phonon scattering and randomly sampled four-phonon processes, after a fit of force constants to given forces (24 atoms, 243 three-phonon q-points): 3.9 min on 16 vCPUs (Intel Xeon).", "Together these used 7.4 vCPU-hours and 31 s of an H100."]}}